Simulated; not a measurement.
{"formula": "NaBa3IrO6", "space_group": "R-3c", "property": "a calculation that gave no result", "of": {"calculation": "the phonons' Boltzmann equation", "settings": {"functional": "r2SCAN", "temperature": 300, "grain": 100}}, "method": {"name": "the phonons' Boltzmann equation, for the crystal as relaxed in r²SCAN", "program": "dft"}, "notes": ["The remaining notes are on the crystal's structure and ground state.", "The magnetic orders were compared without spin–orbit coupling, which is strong on Ir, and can change which is lowest.", "r²SCAN can choose the wrong magnetic order, or give one to a crystal that really has none."], "caution": "The crystal's structure or ground state is in some doubt; see the notes after the results.", "structure": {"cell": {"a": 10.143, "c": 11.9}, "sites": [["Na", "6a", 0, 0, 0.25], ["Ba", "18e", 0.3562, 0, 0.25], ["Ir", "6b", 0, 0, 0], ["O", "36f", 0.0169, 0.167, 0.4008]], "relaxed_in": "r²SCAN", "starting_structure": "a measured one from the Crystallography Open Database"}, "ground_state": {"method": "r²SCAN", "program": "dft", "energy_above_hull_meV_per_atom": 0, "magnetic_order": "antiferromagnetic"}, "notes_on_the_results": {"notes": ["The conductivity isn't settled, since the calculation of too many of the first displaced supercells failed.", "The remaining notes are on the crystal's structure and ground state.", "In its magnetic order, a distortion strains the crystal by up to 0.8% and shifts atoms by up to 0.05 Å, which is averaged out in the structure that is given.", "The ground state's band edges weren't searched for again with spin–orbit coupling, so its gap with that may be too wide.", "Without a U, the gap in r²SCAN of a compound with moments on an open d shell can be several times too narrow.", "By the formula's charges, its Ir has four 5d electrons, and in an octahedron spin–orbit coupling usually leaves such an ion with no moment (J = 0). So the real crystal may well have no moments on Ir, and no order of them. In our tests K₂OsBr₆ and Ba₂YIrO₆ kept their moments even with the coupling, though both are really non-magnetic (Warzanowski et al., doi:10.1103/PhysRevB.108.125120, 2023; and Hammerath et al., arXiv:1707.06027, 2017)."]}, "run_times": {"this_calculation": ["Drawing of randomly displaced supercells: 7 s on 4 vCPUs (AMD EPYC).", "r²SCAN single point, out of memory, 2 runs (440 atoms, 2×2×2 k-mesh, spin-polarised): 17 to 19 s each on 16 vCPUs (AMD EPYC).", "r²SCAN single point, 2 runs (264 atoms, 2×2×2 k-mesh, spin-polarised): 17 to 21 min each on 16 vCPUs (AMD EPYC).", "Together these used 10 vCPU-hours."]}}